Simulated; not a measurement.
{"formula": "Dy3Ag4Sn4", "space_group": "Immm", "property": "Bader charges", "method": {"name": "r²SCAN, with Bader's analysis of the density", "program": "our DFT code", "known_error": "In our tests on ten compounds of lanthanides with 4f in the core, our DFT code's charge on the lanthanide was 0.03 to 0.08 e higher than VASP's, and no other element's differed by more."}, "notes": ["Sites are numbered by element in the order of the structure's list, and are given only where an element's atoms differ by 0.05 e or more.", "A Bader charge is not an oxidation state: in a salt it's usually smaller, and in an alloy it also counts how the atoms share the space.", "Our own script averages the atoms' charges, and gives any maximum of the density on a bond between two like atoms of a non-metal or metalloid to those atoms.", "Electrons between the atoms, as in an electride, count as an atom's unless the density has a maximum there.", "The values leave out spin–orbit coupling.", "The remaining notes are on the crystal's structure and ground state.", "Dy is calculated as trivalent, with its 4f electrons held in the core, so their moment and levels are left out. Its PAW file is pslibrary's, regenerated with an added f projector that was set by agreement with VASP.", "r²SCAN puts grey tin, the reference for Sn, about 0.1 eV per atom too far below white tin, the metal (against the real difference in Mehl et al., arXiv:2010.07168). So a metal's formation energy can be about 0.1 eV too high for each Sn atom, as our fit to measured intermetallics also finds, with a wide scatter. That changes its energy above the hull only where elemental Sn is a competing phase.", "The ground state's values with spin–orbit coupling are our DFT code's without it, plus the changes that VASP finds in r²SCAN, since our DFT code can't add it with our PAW files that hold 4f electrons in the core."], "values": {"mean_charges_e": {"Dy": 1.56, "Ag": -0.51, "Sn": -0.66}, "charges_of_unlike_sites_e": {"Sn1": -0.97, "Sn2": -0.34}, "mean_basin_volumes_Å3": {"Dy": 18.9, "Ag": 21.4, "Sn": 27.8}}, "structure": {"cell": {"a": 4.55, "b": 7.326, "c": 15.206}, "sites": [["Dy", "2a", 0, 0, 0], ["Dy", "4j", 0.5, 0, 0.3713], ["Ag", "8l", 0, 0.3019, 0.3284], ["Sn", "4h", 0, 0.1955, 0.5], ["Sn", "4i", 0, 0, 0.2144]], "relaxed_in": "r²SCAN", "starting_structure": "a calculated one from the Materials Project"}, "ground_state": {"method": "r²SCAN", "program": "our DFT code", "energy_above_hull_meV_per_atom": 9, "magnetic_order_without_4f_moments": "none"}, "run_times": {"this_property": ["Our DFT code, r²SCAN single point with Bader charges (11 atoms, 432 k-points): 16 s on 16 vCPUs (AMD EPYC)."]}}